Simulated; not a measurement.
{"formula": "Sr2Rh3O8", "space_group": "C2/m", "property": "orbital make-up of the electronic states", "method": {"name": "r²SCAN, with Löwdin's projections of the states", "program": "our DFT code", "known_error": "In our tests on 61 crystals, our DFT code and VASP agreed within 0.05 eV on a centre and 1 point on a share nine times in ten, but another choice of orbitals often changes a share by 10 to 60% of itself, and typically moves a centre by 0.1 eV, or by 0.3 for an early metal's d and 0.7 for a metal's p."}, "notes": ["Our DFT code projects the states on free atoms' orbitals, made orthogonal by Löwdin's method, and our own script averages over energy, so counts and shares are approximate.", "A shell's centre is the mean energy of the middle 80% of its filled states, over all its element's atoms, and its marks are the means around their 10% and 90% points. Its count includes its share of the bonds, so a formally empty shell has one too.", "What a shell has below the lowest energy that is counted, as in the 2s bands of N, O and F, is left out, so its count can be short.", "Energies are from the valence-band top, and states are counted down to −12 eV. A shell may have gaps between its marks, so its centre is a mean and needn't be a level. Weight in a distant band can pull a mark far out, and the centre too.", "The shares of the highest filled and the lowest empty state are means over any states that are degenerate with them. Those within 0.3 eV can differ, since a flatter band nearby can outweigh that state.", "The rest of the states lies in shells that aren't named, such as most elements' outer s, or in no orbital, as between the atoms. Most metals' empty p shells aren't projected on, so their neighbours' counts and shares take in part of that weight.", "The empty d shell of Sr is projected on for the shares, and not for the counts.", "The d shell of Sr is wide enough to take in part of the neighbours' states, so its weight in the filled states can be too high.", "The remaining notes are on the crystal's structure and ground state.", "r²SCAN can choose the wrong magnetic order, or give one to a crystal that really has none."], "caution": "The crystal's structure or ground state is in some doubt; see the notes after the results.", "structure": {"cell": {"a": 11.484, "b": 6.22, "c": 5.296, "beta": 110.14}, "sites": [["Sr", "4i", 0.2772, 0, 0.8293], ["Rh", "2a", 0, 0, 0], ["Rh", "4h", 0, 0.2552, 0.5], ["O", "4i", 0.0943, 0, 0.4068], ["O", "4i", 0.3995, 0, 0.5359], ["O", "8j", 0.0971, 0.2199, 0.8878]], "relaxed_in": "r²SCAN", "starting_structure": "a calculated one from the Alexandria database"}, "values": {"filled_shells": {"Rh 4d": {"electrons_per_atom": 7.0, "centre_eV": -3.22, "lower_mark_eV": -6.3, "upper_mark_eV": -0.4}, "O 2p": {"electrons_per_atom": 4.9, "centre_eV": -3.7, "lower_mark_eV": -6.1, "upper_mark_eV": -1.1}}, "shares_within_0.3_eV_of_the_valence_band_top_percent": {"Rh 4d": 53, "O 2p": 42, "Sr 4d": 1, "the rest": 3}, "shares_within_0.3_eV_of_the_conduction_band_bottom_percent": {"Rh 4d": 56, "O 2p": 40, "Sr 4d": 2, "the rest": 3}, "shares_of_the_highest_filled_state_percent": {"Rh 4d": 50, "O 2p": 47, "Sr 4d": 1, "the rest": 2}, "shares_of_the_lowest_empty_state_percent": {"Rh 4d": 56, "O 2p": 39, "Sr 4d": 2, "the rest": 3}}, "ground_state": {"method": "r²SCAN", "program": "our DFT code", "energy_above_hull_meV_per_atom": 0, "magnetic_order": "antiferromagnetic"}, "notes_on_the_results": {"notes": ["The remaining notes are on the crystal's structure and ground state.", "In its magnetic order, a distortion strains the crystal by up to 0.7% and shifts atoms by up to 0.05 Å, which is averaged out in the structure that is given.", "Without a U, the gap in r²SCAN of a compound with moments on an open d shell can be several times too narrow.", "The ground state leaves out spin–orbit coupling, which is strong on Rh, and can change or remove the moments, and with them the order and any gap."]}, "run_times": {"this_property": ["Our DFT code, r²SCAN single point with density of states, 2 runs (26 atoms, 100 k-points, 567-point k-mesh for the density of states, spin-polarised): 2.1 to 2.5 min each on 16 vCPUs (AMD EPYC).", "Of these, the runs added for the analysis of the shells (methods run: r²SCAN) used 40 vCPU-minutes.", "Of these, the runs added for the analysis of the band edges (methods run: r²SCAN) used 33 vCPU-minutes.", "A calculation may also rest on runs that weren't added for it."]}}